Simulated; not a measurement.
{"formula": "Mo2Ni6P3", "space_group": "Pmmn", "property": "optical response and colour of a metal", "method": {"name": "r²SCAN", "program": "dft", "known_error": "In our tests on 21 metals, its reflectance near 633 nm missed the measured one by 4 percentage points in the median, but by 19 to 28 in copper, TiN and AuAl₂, and in an earlier test by 38 in VN."}, "notes": ["The spectrum is that of independent particles, without local fields or spin–orbit coupling. The free electrons' damping isn't calculated, but taken as 0.1 eV. The transitions between bands are smeared by 0.1 eV, and their lifetimes, which would smooth peaks and dips, are left out.", "A reflectance is a flat surface's at normal incidence, and the colour is that of its mirror reflection in daylight. They and ε are means over polarisations. The film is free-standing and has that mean ε, and the sunlight is AM1.5G. The sphere is far smaller than the wavelength, and a value for a range is a mean over photon energy.", "The lowest plasmon is taken as the first energy at which ε₁ rises through zero with an ε₂ under 2, or under 5 if that zero is sharp. The strongest peak of energy loss can lie far higher. Over 8 eV ε₁ often grazes zero, so the plasmon can be many eV wide, and another zero could have counted. Its energy hasn't been tested against measurement."], "structure": {"origin_choice": 2, "cell": {"a": 3.489, "b": 12.842, "c": 5.649}, "sites": [["Mo", "4e", 0.25, 0.082, 0.1168], ["Ni", "2a", 0.25, 0.25, 0.7248], ["Ni", "2b", 0.25, 0.75, 0.9404], ["Ni", "4e", 0.25, 0.0397, 0.6367], ["Ni", "4e", 0.25, 0.6515, 0.5501], ["P", "2a", 0.25, 0.25, 0.3251], ["P", "4e", 0.25, 0.6124, 0.178]], "relaxed_in": "r²SCAN", "starting_structure": "a calculated one from the Materials Project"}, "values": {"unscreened_plasma_energy_of_free_electrons_eV": 2.03, "least_unscreened_plasma_energy_over_polarisations_eV": 1.86, "polarisation_of_plasmon_and_onset": "along a", "lowest_plasmon_eV": 23.12, "interband_onset_eV": null, "reflectance_percent": {"450 nm": 47, "550 nm": 55, "633 nm": 54, "650 nm": 54}, "permittivity_at_633_nm": {"ε1": 1.6, "ε2": 23}, "interband_ε2": {"0.5 eV": 85, "0.75 eV": 57, "1 eV": 48, "1.25 eV": 36, "1.5 eV": 29, "2 eV": 23, "3 eV": 14, "5 eV": 8.6}, "colour_CIELAB": {"L*": 78, "a*": -1, "b*": 7, "C*": 7}, "sunlight_absorbed_by_an_opaque_piece_percent": 42, "daylight_through_a_10_nm_film_percent": 22, "width_of_hyperbolic_range_eV": 0.0, "absorption_of_a_small_sphere_in_water_um2_per_um3": {"400 to 700 nm": 15, "700 to 1350 nm": 4.6}, "mean_interband_ε2_from_800_to_2500_nm": 48}, "ground_state": {"method": "r²SCAN", "program": "dft", "energy_above_hull_meV_per_atom": 0, "magnetic_order": "none"}, "notes_on_the_results": {"notes": ["The free electrons' plasma energy is 2.03 eV (2.3 along a, 1.9 along b and 1.9 along c). The plasmon is given for light polarised along a, where the crystal conducts best. That polarisation's ε₁ first rises through zero at 0.30 eV, but with an ε₂ of 118 that is too damped to count as a plasmon. The lowest zero that is sharp, or has little loss, is the plasmon at 23.12 eV.", "For light polarised along a, the ε₂ of the transitions between bands is already over 1 at 0.3 eV, the lowest energy that is looked at, so no onset is given. A clear window, in which it stays under 1 just above the plasmon, is looked for only where the plasmon lies under 5 eV.", "At 633 nm, by axis, ε is 2.7 + 22i along a, −0.14 + 19i along b and 2.2 + 27i along c. Depending on the polarisation, it reflects 54% along a, 53% along b and 57% along c, a contrast of 4 points.", "The absorption of a small sphere of it in water has no strong, clear peak between 0.5 and 5 eV, but rises to 48 μm² per μm³ by 5 eV. The sphere's plasmon needs ε₁ near −3.5 and a small ε₂.", "From 3.09 eV to 4.63 eV, ε₁ is negative for one polarisation and positive for another, and that is the widest of several such stretches. But to count as hyperbolic it has to be larger in size than ε₂ in both, and no such range is 0.05 eV wide. Within that stretch it comes nearest at 3.48 eV, where ε is 1.7 + 12i along a, 2.3 + 12i along b and −1.4 + 13i along c."]}, "run_times": {"this_property": ["r²SCAN single point with independent-particle optics (22 atoms, 224 k-points, 163 empty bands): 2.0 h on 16 vCPUs (AMD EPYC)."]}}